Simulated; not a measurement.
{"formula": "Ti4Nb2Al3C3", "space_group": "C2/c", "property": "plasma frequency and Fermi velocity", "method": {"name": "r²SCAN", "program": "The DFT code and BoltzTraP2 26.3.1", "known_error": "In our tests on 28 metals, its plasma frequencies missed the measured ones by 13% in the median and were mostly too high, most of all in the magnets Fe and FeSn, at 1.7 and 2.6 times the measured."}, "notes": ["BoltzTraP2 interpolated the bands from 11012 irreducible k-points. The sums over the Fermi surface are at 300 K, without spin–orbit coupling. The plasma frequency is Drude's, unscreened. All electrons are taken to have one mean free path λ, which isn't calculated. Correlations that make electrons heavier are left out."], "values": {"plasma_frequency_eV": 2.9, "rms_fermi_velocity_1e5_m_per_s": 3.44, "resistivity_times_mean_free_path_1e-16_ohm_m2": 22.0, "lowest_plasma_frequency_eV": 2.82, "highest_plasma_frequency_eV": 2.96, "resistivity_times_mean_free_path_along_best_axis_1e-16_ohm_m2": 19.6, "resistivity_times_mean_free_path_along_worst_axis_1e-16_ohm_m2": 23.6}, "structure": {"cell": {"a": 9.216, "b": 5.321, "c": 14.08, "beta": 102.61}, "sites": [["Ti", "8f", 0.1117, 0.0826, 0.0848], ["Ti", "8f", 0.2213, 0.0837, 0.4152], ["Nb", "8f", 0.0542, 0.4162, 0.9114], ["Al", "4e", 0, 0.9301, 0.25], ["Al", "8f", 0.1732, 0.4101, 0.2498], ["C", "4c", 0.25, 0.25, 0], ["C", "8f", 0.084, 0.2479, 0.5]], "relaxed_in": "r²SCAN", "starting_structure": "a calculated one from the Open Quantum Materials Database"}, "ground_state": {"method": "r²SCAN", "program": "dft", "energy_above_hull_meV_per_atom": 8, "magnetic_order": "none"}, "notes_on_the_results": {"notes": ["The plasma frequency is 2.96 eV at 4° from a, 2.90 along b and 2.82 at 4° from the normal to the ab plane, with a root mean square of 2.90. On their own k-mesh, these sums have 0.38 states per eV and atom at the Fermi level.", "The resistivity times λ is 19.6 × 10⁻¹⁶ Ω m² normal to the ab plane, 23.1 along a and 23.6 along b, with a harmonic mean of 22.0."]}, "run_times": {"this_property": ["r²SCAN single point with band energies, 25 runs (24 atoms, 160 k-points): from 28 s (bands at 189 k-points) to 96 s (bands at 1,001 k-points) on 16 vCPUs (AMD EPYC), summing to 29 min.", "BoltzTraP2, band interpolation and Boltzmann transport, 4 runs (24 atoms): from 3 s (8 bands, 64 irreducible k-points) to 8 s (9 bands, 1,313 irreducible k-points) on 4 vCPUs (AMD EPYC), summing to 18 s.", "BoltzTraP2, band interpolation and Boltzmann transport, 2 runs (24 atoms, 9 bands): 34 s (3,852 irreducible k-points) and 5.1 min (11,012 irreducible k-points) on 32 vCPUs (AMD EPYC).", "Together these used 11 vCPU-hours."]}}